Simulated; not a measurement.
{"formula": "Ba2TaO5", "space_group": "Pnma", "property": "Bader charges", "method": {"name": "r²SCAN, with Bader's analysis of the density", "program": "our DFT code", "known_error": "In our tests on over 100 crystals, our DFT code's and VASP's mean charges of an element differed by 0.01 e in the median, and by about 0.3 e at most, in perchlorates, where our DFT code's match a calculation with all the electrons."}, "notes": ["Sites are numbered by element in the order of the structure's list, and are given only where an element's atoms differ by 0.05 e or more.", "A Bader charge is not an oxidation state: in a salt it's usually smaller, and in an alloy it also counts how the atoms share the space.", "Our own script averages the atoms' charges, and gives any maximum of the density on a bond between two like atoms of a non-metal or metalloid to those atoms.", "The values leave out spin–orbit coupling.", "The remaining notes are on the crystal's structure and ground state.", "Where the moments lie on non-metals, the gap in r²SCAN can be far narrower than a hybrid functional's.", "r²SCAN can choose the wrong magnetic order, or give one to a crystal that really has none."], "caution": "The crystal's structure or ground state is in some doubt; see the notes after the results.", "structure": {"cell": {"a": 7.632, "b": 5.863, "c": 11.457}, "sites": [["Ba", "4c", 0.0205, 0.25, 0.2165], ["Ba", "4c", 0.3346, 0.25, 0.9158], ["Ta", "4c", 0.3034, 0.25, 0.5623], ["O", "4a", 0, 0, 0], ["O", "4c", 0.2248, 0.25, 0.402], ["O", "4c", 0.4955, 0.25, 0.6763], ["O", "8d", 0.1685, 0.0059, 0.6171]], "relaxed_in": "r²SCAN", "starting_structure": "a calculated one from the Alexandria database"}, "values": {"mean_charges_e": {"Ba": 1.61, "Ta": 2.88, "O": -1.22}, "charges_of_unlike_sites_e": {"O1": -1.03, "O2": -1.35, "O3": -1.14, "O4": -1.29}, "mean_basin_volumes_Å3": {"Ba": 23.3, "Ta": 9.3, "O": 14.5}}, "ground_state": {"method": "r²SCAN", "program": "our DFT code", "energy_above_hull_meV_per_atom": 86, "magnetic_order": "ferromagnetic", "kind_of_order_is_decided_in_this_method": false}, "notes_on_the_results": {"notes": ["The remaining notes are on the crystal's structure and ground state.", "The magnetic order is undecided, since the lowest states are too close to rank with confidence."]}, "run_times": {"this_property": ["Our DFT code, r²SCAN single point with Bader charges (32 atoms, 80 k-points, spin-polarised): 56 s on 16 vCPUs (AMD EPYC)."]}}